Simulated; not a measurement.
{"formula": "Cs8Sb2Te", "space_group": "Immm", "property": "Bader charges", "method": {"name": "r²SCAN+rVV10, with Bader's analysis of the density", "program": "our DFT code", "known_error": "In our tests on over 100 crystals, our DFT code's and VASP's mean charges of an element differed by 0.01 e in the median, and by about 0.3 e at most, in perchlorates, where our DFT code's match a calculation with all the electrons."}, "notes": ["A Bader charge is not an oxidation state: in a salt it's usually smaller, and in an alloy it also counts how the atoms share the space.", "Our own script averages the atoms' charges, and gives any maximum of the density on a bond between two like atoms of a non-metal or metalloid to those atoms.", "The values leave out spin–orbit coupling.", "The remaining notes are on the crystal's structure and ground state.", "Without spin–orbit coupling, a narrow gap in r²SCAN+rVV10 of a compound of Sb, Te, Hg or Tl can be too wide as well as too narrow."], "structure": {"cell": {"a": 6.312, "b": 9.122, "c": 18.987}, "sites": [["Cs", "4g", 0, 0.2759, 0], ["Cs", "4i", 0, 0, 0.1774], ["Cs", "8l", 0, 0.2332, 0.3476], ["Sb", "4j", 0.5, 0, 0.3184], ["Te", "2b", 0, 0.5, 0.5]], "relaxed_in": "r²SCAN+rVV10", "starting_structure": "a calculated one from the Alexandria database"}, "values": {"mean_charges_e": {"Cs": 0.66, "Sb": -1.89, "Te": -1.47}, "mean_basin_volumes_Å3": {"Cs": 41.7, "Sb": 67.8, "Te": 65.0}}, "ground_state": {"method": "r²SCAN+rVV10", "program": "our DFT code", "energy_above_hull_meV_per_atom": 5, "magnetic_order": "none"}, "notes_on_the_results": {"notes": ["The basins leave out 2% of the cell, where the density is under 0.001 electrons per bohr³."]}, "run_times": {"this_property": ["Our DFT code, r²SCAN+rVV10 single point with Bader charges (11 atoms, 64 k-points): 58 s on 4 vCPUs (Intel Xeon)."]}}